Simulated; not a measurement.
{"formula": "PrIrGe", "space_group": "Pnma", "property": "Mössbauer parameters", "of": {"nucleus": "193Ir"}, "method": {"name": "r²SCAN", "program": "our DFT code", "known_error": "These runs use's own PAW data, which differ from the ground state's."}, "notes": ["Spin–orbit coupling is left out, which can move the gradients at and beside Ir. In our tests it moved some heavy elements' by next to nothing, and Bi's in Bi₂Se₃ by over half.", "The remaining notes are on the crystal's structure and ground state.", "Pr is calculated as trivalent, with its 4f electrons held in the core, so their moment and levels are left out. Its PAW file is pslibrary's, regenerated with an added f projector that was set by agreement with VASP.", "The ground state's values with spin–orbit coupling are our DFT code's without it, plus the changes that VASP finds in r²SCAN, since our DFT code can't add it with our PAW files that hold 4f electrons in the core."], "values": {"sites": {"Ir": {"isomer_shift_mm_per_s": -0.04, "quadrupole_splitting_mm_per_s": -2.19, "Vzz_1e21_V_per_m2": -13.2, "asymmetry": 0.7, "Vzz_axis": "at 65° to its shortest bond (to Ge)"}}}, "structure": {"cell": {"a": 7.38, "b": 4.496, "c": 7.292}, "sites": [["Pr", "4c", 0.0177, 0.25, 0.1784], ["Ir", "4c", 0.3554, 0.25, 0.9275], ["Ge", "4c", 0.1941, 0.25, 0.6095]], "relaxed_in": "r²SCAN", "starting_structure": "a calculated one from the Materials Project"}, "ground_state": {"method": "r²SCAN", "program": "our DFT code", "energy_above_hull_meV_per_atom": 25, "magnetic_order_without_4f_moments": "none"}, "notes_on_the_results": {"notes": ["The parameters are for atoms at rest. Velocities are for the γ ray of 73 keV. The splitting has the sign of eQVzz, for the ground level's tabulated quadrupole moment Q of +751 mb (Stone, IAEA, INDC(NDS)-0833, 2021).", "By Löwdin's projections in our DFT code, Ir's d orbitals hold 8.06 electrons, and dxy + dx²−y² − (dxz + dyz)/2 − dz² is −0.05, with z along the axis of Vzz. These counts move charge from anions to cations, so they compare only between sites with like neighbours, and to about 0.03 electron. A positive imbalance makes Vzz more positive, but uneven p orbitals, which aren't counted, often outweigh it.", "The isomer shift is against Ir metal, from the density at the nucleus by a straight line that is fitted to the measured shifts of 7 sites. So few sites make the known error itself unsure, and five of them are complex ions, which we calculated in salts of our own choice. Any hyperfine field from the 4f moments of Pr is left out.", "The remaining notes are on the crystal's structure and ground state.", "The crystal lies 25 meV per atom above another structure of this formula, one built by analogy with a form of LaIrGe, in space group I4_1md."]}, "run_times": {"this_property": ["Our DFT code, r²SCAN single point with electric field gradients (12 atoms, 720 k-points): 98 s on 4 vCPUs (Intel Xeon).", "Our DFT code, r²SCAN single point with electric field gradients on a coarser k-mesh as a check (12 atoms, 350 k-points): 29 s on 4 vCPUs (Intel Xeon).", "Our DFT code, r²SCAN single point (12 atoms, 350 k-points): 57 s on 4 vCPUs (AMD EPYC).", "Together these used 12 vCPU-minutes."]}}